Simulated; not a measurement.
{"formula": "Cs2CrUO6(IO3)2", "space_group": "P2_1/c", "property": "orbital make-up of the electronic states", "method": {"name": "r²SCAN, with Löwdin's projections of the states", "program": "our DFT code", "known_error": "In our tests on 61 crystals, our DFT code and VASP agreed within 0.05 eV on a centre and 1 point on a share nine times in ten, but another choice of orbitals often changes a share by 10 to 60% of itself, and typically moves a centre by 0.1 eV, or by 0.3 for an early metal's d and 0.7 for a metal's p."}, "notes": ["Our DFT code projects the states on free atoms' orbitals, made orthogonal by Löwdin's method, and our own script averages over energy, so counts and shares are approximate.", "A shell's centre is the mean energy of the middle 80% of its filled states, over all its element's atoms, and its marks are the means around their 10% and 90% points. Its count includes its share of the bonds, so a formally empty shell has one too.", "What a shell has below the lowest energy that is counted, as in the 2s bands of N, O and F, is left out, so its count can be short.", "Energies are from the valence-band top, and states are counted down to −12 eV, or −17 for Cs 5p. A shell may have gaps between its marks, so its centre is a mean and needn't be a level. Weight in a distant band can pull a mark far out, and the centre too.", "In reality the 5f states of U are much changed by spin–orbit coupling and by correlation, which are left out, so their figures are only a rough guide.", "The shares of the highest filled and the lowest empty state are means over any states that are degenerate with them. Those within 0.3 eV can differ, since a flatter band nearby can outweigh that state.", "The rest of the states lies in shells that aren't named, such as most elements' outer s, or in no orbital, as between the atoms. Most metals' empty p shells aren't projected on, so their neighbours' counts and shares take in part of that weight.", "The empty d shell of Cs isn't projected on, so the other atoms' shares take in part of that weight.", "The d shell of U is wide enough to take in part of the neighbours' states, so its weight in the filled states can be too high.", "These states are calculated without spin–orbit coupling, which would split Cs 5p and I 5p.", "The remaining notes are on the crystal's structure and ground state.", "Where empty 5f levels set the gap, that in r²SCAN can be far narrower than a hybrid functional's, and we haven't tested it against measurement.", "With spin–orbit coupling a gap in r²SCAN is usually too narrow, so it needn't be nearer the real one than the gap without."], "caution": "The crystal's structure or ground state is in some doubt; see the notes after the results.", "structure": {"cell": {"a": 7.435, "b": 8.247, "c": 23.356, "beta": 107.82}, "sites": [["Cs", "4e", 0.0451, 0.1103, 0.3208], ["Cs", "4e", 0.3018, 0.6178, 0.0464], ["Cr", "4e", 0.2171, 0.113, 0.9804], ["U", "4e", 0.1279, 0.1542, 0.1329], ["I", "4e", 0.383, 0.6674, 0.3855], ["I", "4e", 0.4771, 0.1833, 0.7762], ["O", "4e", 0.0775, 0.2387, 0.4538], ["O", "4e", 0.0817, 0.1462, 0.6012], ["O", "4e", 0.1357, 0.5602, 0.4423], ["O", "4e", 0.1458, 0.6784, 0.3301], ["O", "4e", 0.1712, 0.5491, 0.6632], ["O", "4e", 0.2355, 0.2415, 0.7292], ["O", "4e", 0.2455, 0.4121, 0.5542], ["O", "4e", 0.3876, 0.634, 0.9167], ["O", "4e", 0.4093, 0.1362, 0.842], ["O", "4e", 0.4145, 0.6226, 0.2017], ["O", "4e", 0.4188, 0.151, 0.9729], ["O", "4e", 0.4711, 0.2076, 0.1642]], "relaxed_in": "r²SCAN", "starting_structure": "a measured one from the Crystallography Open Database"}, "values": {"filled_shells": {"Cs 5p": {"electrons_per_atom": 6.0, "centre_eV": -5.79, "lower_mark_eV": -6.0, "upper_mark_eV": -4.8}, "Cr 3d": {"electrons_per_atom": 3.9, "centre_eV": -3.8, "lower_mark_eV": -4.7, "upper_mark_eV": -2.8}, "U 6d": {"electrons_per_atom": 1.7, "centre_eV": -3.5, "lower_mark_eV": -5.5, "upper_mark_eV": -2.2}, "U 5f": {"electrons_per_atom": 2.6, "centre_eV": -1.89, "lower_mark_eV": -3.7, "upper_mark_eV": -0.6}, "I 5p": {"electrons_per_atom": 2.2, "centre_eV": -4.67, "lower_mark_eV": -6.8, "upper_mark_eV": -1.9}, "O 2p": {"electrons_per_atom": 4.7, "centre_eV": -2.13, "lower_mark_eV": -4.8, "upper_mark_eV": -0.5}}, "shares_within_0.3_eV_of_the_valence_band_top_percent": {"O 2p": 85, "I 5p": 4, "U 5f": 3, "the rest": 8}, "shares_within_0.3_eV_of_the_conduction_band_bottom_percent": {"U 5f": 86, "O 2p": 6, "Cr 3d": 6, "the rest": 1}, "shares_of_the_highest_filled_state_percent": {"O 2p": 82, "I 5p": 6, "U 5f": 1, "the rest": 11}, "shares_of_the_lowest_empty_state_percent": {"U 5f": 78, "Cr 3d": 13, "O 2p": 7, "the rest": 1}}, "ground_state": {"method": "r²SCAN", "program": "our DFT code", "energy_above_hull_meV_per_atom": 0, "magnetic_order": "none"}, "notes_on_the_results": {"notes": ["The highest energy at which Cs 5p holds most of the states is −5.55 eV, with no empty range between that and the next filled states.", "The remaining notes are on the crystal's structure and ground state.", "The ground state's band edges weren't searched for again with spin–orbit coupling, so its gap with that may be too wide."]}, "run_times": {"this_property": ["Our DFT code, r²SCAN single point with density of states (72 atoms, 36 k-points, 168-point k-mesh for the density of states): 7.3 min on 16 vCPUs (AMD EPYC)."]}}